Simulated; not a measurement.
{"material": "amorphous Lu₀.₇Y₀.₃O₁.₅ on GaN", "family": "amorphous insulators on GaN and silicon carbide", "design": {"channel": "GaN", "host": "Lu", "guest": "Y", "share": 0.3, "nitrogen": 0}, "what": "one periodic stack of partly crystallised Lu₀.₇Y₀.₃O₁.₅ and GaN(0001), with two interfaces", "formula": "Ga120Lu28Y12H18N120O69", "method": "Quenched from the melt with the learned potential PET-MAD, and partly relaxed in r²SCAN with the channel's inner planes held. The barriers use this stack's line-up, HSE06 edges for the channel, and dielectric-dependent PBE0 edges for the vibrating glass. The channel is two mirrored halves, whose backs are capped with hydrogen and face each other across a gap.", "check_against_measurements": {"summary": "Barriers for holes were compared with 18 photoemission values from three groups, mostly of simple oxides on GaN. A change of insulator within one group's values was 0.63 eV off, against 1.03 eV for predicting no change, but among the metal oxides alone it was hardly better than predicting no change. Barriers for electrons failed the same check (1.6 eV off, no better than no change), and oxynitrides, the interface's own dipole and the other properties are unchecked.", "properties": {"barrier for holes": {"bar": "missed, with an error in a change of 0.63 eV, where 0.5 was allowed and predicting no change gives 1.03", "least_change_taken_as_resolved": "0.65 eV"}}, "failed": {"barrier for electrons": "an error in a change of 1.63 eV, against a bar of 0.50 and 1.60 for predicting no change"}}, "known_limit": "Against 12 measured cases on GaN and SiC, ten of this method's conduction edges were within about 0.8 eV, as often high as low. MgO's was about 3 eV too low, and that of an oxide of Al and Ti 1.5 eV too high. So a change in the barrier for electrons between insulators was no better than predicting none.", "caveats": ["By our own rule, a cell is partly crystallised if its cations' strongest Bragg peak is over half a perfect crystal's. Glassy ones have 0.15 to 0.4 of it, and some lie between.", "The hybrid's gaps of these glasses can miss those of real films by about 2 eV either way. Silica's is 9.9 eV against a measured 8.9 (Afanas'ev and Stesmans, 2000), and MgO's barriers on GaN are 2.3 eV for holes and 0.1 for electrons, against a measured 1.2 and 2.8 (Supardan and colleagues, 2019)."], "quench_ps": 13.8, "partly_crystallised": true, "strongest_bragg_peak_of_the_cations": 0.553, "barriers_ev": {"electrons": 0.867, "holes": 1.732}, "r2scan_gap_at_one_k_point_ev": 2.389, "largest_force_left_ev_angstrom": 0.121, "structure_from_learned_potential": {"lattice_angstrom": [[9.567, 5.524, 0.0], [-9.567, 5.524, 0.0], [0.0, 0.0, 45.188]], "sites_fractional": [["Ga", 0.0041, 0.5033, 0.6193], ["Ga", 0.1648, 0.8371, 0.6238], ["Ga", 0.0012, 0.0061, 0.6214], ["Ga", 0.1677, 0.3346, 0.6186], ["Ga", 0.3343, 0.6746, 0.6197], ["Ga", 0.3384, 0.172, 0.6189], ["Ga", 0.4996, 0.4995, 0.6197], ["Ga", 0.6685, 0.8373, 0.622], ["Ga", 0.5054, 0.007, 0.6218], ["Ga", 0.6752, 0.3473, 0.6217], ["Ga", 0.8373, 0.675, 0.6229], ["Ga", 0.8336, 0.1713, 0.62], ["N", 0.1677, 0.6749, 0.6065], ["N", 0.3345, 0.0001, 0.6079], ["N", 0.1688, 0.1684, 0.6059], ["N", 0.3346, 0.5053, 0.6065], ["N", 0.5042, 0.8405, 0.607], ["N", 0.5058, 0.3375, 0.6056], ["N", 0.6689, 0.6697, 0.6078], ["N", 0.833, 0.0028, 0.6069], ["N", 0.6675, 0.1746, 0.6071], ["N", 0.8403, 0.5117, 0.6066], ["N", 0.0013, 0.8389, 0.6078], ["N", 0.0013, 0.3352, 0.6056], ["Ga", 0.1667, 0.6684, 0.5635], ["Ga", 0.3331, 0.9988, 0.5641], ["Ga", 0.1665, 0.1662, 0.563], ["Ga", 0.3337, 0.5009, 0.5632], ["Ga", 0.5011, 0.8347, 0.5637], ["Ga", 0.5014, 0.3338, 0.563], ["Ga", 0.6678, 0.6674, 0.564], ["Ga", 0.8332, 0.0, 0.5637], ["Ga", 0.6663, 0.1678, 0.5638], ["Ga", 0.834, 0.5018, 0.5636], ["Ga", 0.0003, 0.8336, 0.5642], ["Ga", 0.9998, 0.3334, 0.5628], ["N", 0.0, 0.5, 0.5493], ["N", 0.1667, 0.8333, 0.5493], ["N", 0.0, 0.0, 0.5493], ["N", 0.1667, 0.3333, 0.5493], ["N", 0.3333, 0.6667, 0.5493], ["N", 0.3333, 0.1667, 0.5493], ["N", 0.5, 0.5, 0.5493], ["N", 0.6667, 0.8333, 0.5493], ["N", 0.5, 0.0, 0.5493], ["N", 0.6667, 0.3333, 0.5493], ["N", 0.8333, 0.6667, 0.5493], ["N", 0.8333, 0.1667, 0.5493], ["Ga", 0.0, 0.5, 0.506], ["Ga", 0.1667, 0.8333, 0.506], ["Ga", 0.0, 0.0, 0.506], ["Ga", 0.1667, 0.3333, 0.506], ["Ga", 0.3333, 0.6667, 0.506], ["Ga", 0.3333, 0.1667, 0.506], ["Ga", 0.5, 0.5, 0.506], ["Ga", 0.6667, 0.8333, 0.506], ["Ga", 0.5, 0.0, 0.506], ["Ga", 0.6667, 0.3333, 0.506], ["Ga", 0.8333, 0.6667, 0.506], ["Ga", 0.8333, 0.1667, 0.506], ["N", 0.1667, 0.6667, 0.4918], ["N", 0.3333, 1.0, 0.4918], ["N", 0.1667, 0.1667, 0.4918], ["N", 0.3333, 0.5, 0.4918], ["N", 0.5, 0.8333, 0.4918], ["N", 0.5, 0.3333, 0.4918], ["N", 0.6667, 0.6667, 0.4918], ["N", 0.8333, 1.0, 0.4918], ["N", 0.6667, 0.1667, 0.4918], ["N", 0.8333, 0.5, 0.4918], ["N", 0.0, 0.8333, 0.4918], ["N", 1.0, 0.3333, 0.4918], ["Ga", 0.1667, 0.6667, 0.4485], ["Ga", 0.3333, 1.0, 0.4485], ["Ga", 0.1667, 0.1667, 0.4485], ["Ga", 0.3333, 0.5, 0.4485], ["Ga", 0.5, 0.8333, 0.4485], ["Ga", 0.5, 0.3333, 0.4485], ["Ga", 0.6667, 0.6667, 0.4485], ["Ga", 0.8333, 1.0, 0.4485], ["Ga", 0.6667, 0.1667, 0.4485], ["Ga", 0.8333, 0.5, 0.4485], ["Ga", 0.0, 0.8333, 0.4485], ["Ga", 1.0, 0.3333, 0.4485], ["N", 0.0, 0.5, 0.4343], ["N", 0.1667, 0.8333, 0.4343], ["N", 0.0, 0.0, 0.4343], ["N", 0.1667, 0.3333, 0.4343], ["N", 0.3333, 0.6667, 0.4343], ["N", 0.3333, 0.1667, 0.4343], ["N", 0.5, 0.5, 0.4343], ["N", 0.6667, 0.8333, 0.4343], ["N", 0.5, 0.0, 0.4343], ["N", 0.6667, 0.3333, 0.4343], ["N", 0.8333, 0.6667, 0.4343], ["N", 0.8333, 0.1667, 0.4343], ["Ga", 0.0, 0.5, 0.391], ["Ga", 0.1667, 0.8333, 0.391], ["Ga", 0.0, 0.0, 0.391], ["Ga", 0.1667, 0.3333, 0.391], ["Ga", 0.3333, 0.6667, 0.391], ["Ga", 0.3333, 0.1667, 0.391], ["Ga", 0.5, 0.5, 0.391], ["Ga", 0.6667, 0.8333, 0.391], ["Ga", 0.5, 0.0, 0.391], ["Ga", 0.6667, 0.3333, 0.391], ["Ga", 0.8333, 0.6667, 0.391], ["Ga", 0.8333, 0.1667, 0.391], ["N", 0.1667, 0.6667, 0.3768], ["N", 0.3333, 1.0, 0.3768], ["N", 0.1667, 0.1667, 0.3768], ["N", 0.3333, 0.5, 0.3768], ["N", 0.5, 0.8333, 0.3768], ["N", 0.5, 0.3333, 0.3768], ["N", 0.6667, 0.6667, 0.3768], ["N", 0.8333, 1.0, 0.3768], ["N", 0.6667, 0.1667, 0.3768], ["N", 0.8333, 0.5, 0.3768], ["N", 0.0, 0.8333, 0.3768], ["N", 1.0, 0.3333, 0.3768], ["H", 0.3333, 1.0, 0.3543], ["H", 0.1667, 0.1667, 0.3543], ["H", 0.3333, 0.5, 0.3543], ["H", 0.5, 0.8333, 0.3543], ["H", 0.6667, 0.6667, 0.3543], ["H", 0.6667, 0.1667, 0.3543], ["H", 0.8333, 0.5, 0.3543], ["H", 0.0, 0.8333, 0.3543], ["H", 1.0, 0.3333, 0.3543], ["Ga", 0.9994, 0.4943, 0.9994], ["Ga", 0.1646, 0.8288, 0.9989], ["Ga", 0.9977, 0.9965, 0.0001], ["Ga", 0.1632, 0.3287, 0.9984], ["Ga", 0.3303, 0.663, 0.9982], ["Ga", 0.3303, 0.1634, 0.0015], ["Ga", 0.4968, 0.5025, 0.0027], ["Ga", 0.6634, 0.8306, 0.9993], ["Ga", 0.495, 0.9944, 0.0002], ["Ga", 0.667, 0.3343, 0.0022], ["Ga", 0.831, 0.6638, 0.0013], ["Ga", 0.8323, 0.1632, 0.0011], ["N", 0.1654, 0.6638, 0.0134], ["N", 0.3298, 0.9957, 0.0143], ["N", 0.1632, 0.164, 0.0142], ["N", 0.3259, 0.4967, 0.0142], ["N", 0.4962, 0.8284, 0.0137], ["N", 0.4978, 0.333, 0.0147], ["N", 0.6661, 0.6667, 0.0152], ["N", 0.8307, 0.9957, 0.0142], ["N", 0.6634, 0.1632, 0.0141], ["N", 0.8352, 0.4987, 0.0146], ["N", 0.0003, 0.8317, 0.0142], ["N", 0.9981, 0.3293, 0.0144], ["Ga", 0.1669, 0.6665, 0.0568], ["Ga", 0.3327, 0.999, 0.0574], ["Ga", 0.1659, 0.1668, 0.0573], ["Ga", 0.3314, 0.4997, 0.0573], ["Ga", 0.4994, 0.8321, 0.0571], ["Ga", 0.4997, 0.3333, 0.0579], ["Ga", 0.6671, 0.6673, 0.0579], ["Ga", 0.833, 0.9991, 0.0574], ["Ga", 0.6663, 0.1658, 0.0575], ["Ga", 0.8344, 0.5002, 0.0577], ["Ga", 0.0008, 0.8336, 0.0573], ["Ga", 0.0003, 0.3332, 0.0573], ["N", 0.0, 0.5, 0.0716], ["N", 0.1667, 0.8333, 0.0716], ["N", 0.0, 0.0, 0.0716], ["N", 0.1667, 0.3333, 0.0716], ["N", 0.3333, 0.6667, 0.0716], ["N", 0.3333, 0.1667, 0.0716], ["N", 0.5, 0.5, 0.0716], ["N", 0.6667, 0.8333, 0.0716], ["N", 0.5, 0.0, 0.0716], ["N", 0.6667, 0.3333, 0.0716], ["N", 0.8333, 0.6667, 0.0716], ["N", 0.8333, 0.1667, 0.0716], ["Ga", 0.0, 0.5, 0.1149], ["Ga", 0.1667, 0.8333, 0.1149], ["Ga", 0.0, 0.0, 0.1149], ["Ga", 0.1667, 0.3333, 0.1149], ["Ga", 0.3333, 0.6667, 0.1149], ["Ga", 0.3333, 0.1667, 0.1149], ["Ga", 0.5, 0.5, 0.1149], ["Ga", 0.6667, 0.8333, 0.1149], ["Ga", 0.5, 0.0, 0.1149], ["Ga", 0.6667, 0.3333, 0.1149], ["Ga", 0.8333, 0.6667, 0.1149], ["Ga", 0.8333, 0.1667, 0.1149], ["N", 0.1667, 0.6667, 0.1291], ["N", 0.3333, 1.0, 0.1291], ["N", 0.1667, 0.1667, 0.1291], ["N", 0.3333, 0.5, 0.1291], ["N", 0.5, 0.8333, 0.1291], ["N", 0.5, 0.3333, 0.1291], ["N", 0.6667, 0.6667, 0.1291], ["N", 0.8333, 1.0, 0.1291], ["N", 0.6667, 0.1667, 0.1291], ["N", 0.8333, 0.5, 0.1291], ["N", 0.0, 0.8333, 0.1291], ["N", 1.0, 0.3333, 0.1291], ["Ga", 0.1667, 0.6667, 0.1724], ["Ga", 0.3333, 1.0, 0.1724], ["Ga", 0.1667, 0.1667, 0.1724], ["Ga", 0.3333, 0.5, 0.1724], ["Ga", 0.5, 0.8333, 0.1724], ["Ga", 0.5, 0.3333, 0.1724], ["Ga", 0.6667, 0.6667, 0.1724], ["Ga", 0.8333, 1.0, 0.1724], ["Ga", 0.6667, 0.1667, 0.1724], ["Ga", 0.8333, 0.5, 0.1724], ["Ga", 0.0, 0.8333, 0.1724], ["Ga", 1.0, 0.3333, 0.1724], ["N", 0.0, 0.5, 0.1866], ["N", 0.1667, 0.8333, 0.1866], ["N", 0.0, 0.0, 0.1866], ["N", 0.1667, 0.3333, 0.1866], ["N", 0.3333, 0.6667, 0.1866], ["N", 0.3333, 0.1667, 0.1866], ["N", 0.5, 0.5, 0.1866], ["N", 0.6667, 0.8333, 0.1866], ["N", 0.5, 0.0, 0.1866], ["N", 0.6667, 0.3333, 0.1866], ["N", 0.8333, 0.6667, 0.1866], ["N", 0.8333, 0.1667, 0.1866], ["Ga", 0.0, 0.5, 0.2299], ["Ga", 0.1667, 0.8333, 0.2299], ["Ga", 0.0, 0.0, 0.2299], ["Ga", 0.1667, 0.3333, 0.2299], ["Ga", 0.3333, 0.6667, 0.2299], ["Ga", 0.3333, 0.1667, 0.2299], ["Ga", 0.5, 0.5, 0.2299], ["Ga", 0.6667, 0.8333, 0.2299], ["Ga", 0.5, 0.0, 0.2299], ["Ga", 0.6667, 0.3333, 0.2299], ["Ga", 0.8333, 0.6667, 0.2299], ["Ga", 0.8333, 0.1667, 0.2299], ["N", 0.1667, 0.6667, 0.2441], ["N", 0.3333, 1.0, 0.2441], ["N", 0.1667, 0.1667, 0.2441], ["N", 0.3333, 0.5, 0.2441], ["N", 0.5, 0.8333, 0.2441], ["N", 0.5, 0.3333, 0.2441], ["N", 0.6667, 0.6667, 0.2441], ["N", 0.8333, 1.0, 0.2441], ["N", 0.6667, 0.1667, 0.2441], ["N", 0.8333, 0.5, 0.2441], ["N", 0.0, 0.8333, 0.2441], ["N", 1.0, 0.3333, 0.2441], ["H", 0.3333, 1.0, 0.2666], ["H", 0.1667, 0.1667, 0.2666], ["H", 0.3333, 0.5, 0.2666], ["H", 0.5, 0.8333, 0.2666], ["H", 0.6667, 0.6667, 0.2666], ["H", 0.6667, 0.1667, 0.2666], ["H", 0.8333, 0.5, 0.2666], ["H", 0.0, 0.8333, 0.2666], ["H", 1.0, 0.3333, 0.2666], ["O", 0.8358, 0.6665, 0.9609], ["Y", 0.489, 0.821, 0.6896], ["O", 0.6588, 0.8184, 0.9587], ["O", 0.0742, 0.5302, 0.7182], ["O", 0.3517, 0.1827, 0.6592], ["O", 0.2865, 0.439, 0.8317], ["O", 0.3309, 0.6601, 0.9562], ["Lu", 0.5753, 0.3512, 0.7466], ["Lu", 0.8652, 0.3261, 0.8723], ["O", 0.334, 0.6515, 0.7754], ["Lu", 0.69, 0.5193, 0.8754], ["Y", 0.1564, 0.5043, 0.8061], ["Lu", 0.4424, 0.0384, 0.7553], ["O", 0.8264, 0.9677, 0.8959], ["O", 0.6664, 0.6461, 0.9078], ["O", 0.3434, 0.2281, 0.8507], ["O", 0.026, 0.3202, 0.8974], ["O", 0.6503, 0.5575, 0.7277], ["O", 0.5053, 0.1812, 0.7175], ["O", 0.7188, 0.388, 0.6615], ["O", 0.3733, 0.3584, 0.7564], ["Lu", 0.7596, 0.9818, 0.7496], ["O", 0.5639, 0.5626, 0.8457], ["Lu", 0.1546, 0.1942, 0.7474], ["O", 0.4861, 0.5091, 0.9623], ["O", 0.5485, 0.3384, 0.9002], ["O", 0.8868, 0.7389, 0.8456], ["Y", 0.9736, 0.6325, 0.9327], ["Lu", 0.0157, 0.8982, 0.6961], ["O", 0.7532, 0.3698, 0.7751], ["Lu", 0.9654, 0.1578, 0.6883], ["O", 0.2846, 0.885, 0.7803], ["Y", 0.6894, 0.2188, 0.6884], ["O", 0.8246, 0.1555, 0.96], ["O", 0.8127, 0.1684, 0.7227], ["O", 0.9475, 0.0155, 0.7262], ["O", 0.0115, 0.4918, 0.9586], ["Lu", 0.6617, 0.1649, 0.9411], ["Y", 0.9834, 0.9432, 0.8716], ["Lu", 0.6485, 0.9759, 0.8701], ["Lu", 0.6525, 0.2115, 0.8097], ["O", 0.4939, 0.4774, 0.6602], ["O", 0.6511, 0.8173, 0.6629], ["O", 0.001, 0.8249, 0.9084], ["O", 0.2156, 0.0899, 0.7137], ["O", 0.0227, 0.5667, 0.7763], ["O", 0.9949, 0.9921, 0.9586], ["Y", 0.8426, 0.5994, 0.7615], ["Y", 0.4243, 0.852, 0.8096], ["O", 0.9901, 0.7301, 0.7267], ["O", 0.158, 0.6564, 0.9037], ["Lu", 0.4955, 0.3479, 0.9427], ["O", 0.6619, 0.3351, 0.9611], ["O", 0.3249, 0.6892, 0.6601], ["O", 0.789, 0.4156, 0.7207], ["Lu", 0.8188, 0.8136, 0.934], ["Y", 0.9782, 0.1522, 0.9302], ["Lu", 0.9248, 0.127, 0.8115], ["Lu", 0.5029, 0.6566, 0.9308], ["O", 0.0229, 0.5018, 0.6595], ["O", 0.6123, 0.8067, 0.7284], ["O", 0.4013, 0.5701, 0.7047], ["O", 0.1435, 0.3111, 0.7144], ["Y", 0.4572, 0.3736, 0.8163], ["O", 0.8257, 0.1755, 0.6604], ["O", 0.5062, 0.028, 0.8412], ["Lu", 0.1909, 0.5068, 0.6845], ["O", 0.1665, 0.8238, 0.9574], ["O", 0.132, 0.1225, 0.9022], ["O", 0.5839, 0.8138, 0.8355], ["O", 0.3318, 0.1666, 0.9607], ["O", 0.6474, 0.5835, 0.786], ["Lu", 0.1804, 0.006, 0.9332], ["O", 0.8428, 0.6934, 0.6664], ["O", 0.9915, 0.0152, 0.6621], ["O", 0.8791, 0.5178, 0.8892], ["Lu", 0.3364, 0.0204, 0.686], ["O", 0.2654, 0.691, 0.8391], ["Lu", 0.4146, 0.6293, 0.8604], ["O", 0.6051, 0.0254, 0.7775], ["Lu", 0.9245, 0.3674, 0.7476], ["O", 0.4935, 0.991, 0.9592], ["O", 0.1666, 0.3248, 0.6599], ["O", 0.793, 0.1624, 0.838], ["Lu", 0.2093, 0.291, 0.8701], ["O", 0.4891, 0.801, 0.8965], ["Lu", 0.0669, 0.6574, 0.8616], ["Y", 0.1879, 0.7176, 0.7472], ["O", 0.0007, 0.4684, 0.8403], ["O", 0.3332, 0.4937, 0.8992], ["Lu", 0.6398, 0.6407, 0.6855], ["O", 0.5133, 0.0167, 0.6644], ["O", 0.3325, 0.004, 0.9035], ["O", 0.6753, 0.1561, 0.8951], ["O", 0.152, 0.8564, 0.6654], ["Lu", 0.7192, 0.7376, 0.8193], ["Lu", 0.1664, 0.4837, 0.9296], ["Lu", 0.4675, 0.1592, 0.8719], ["O", 0.0324, 0.2799, 0.7781], ["Lu", 0.9136, 0.5609, 0.6878], ["O", 0.0502, 0.1244, 0.8431], ["Lu", 0.3267, 0.3209, 0.6864], ["Y", 0.3451, 0.8387, 0.9263], ["O", 0.825, 0.9294, 0.7914], ["Y", 0.4769, 0.5936, 0.7502], ["O", 0.479, 0.2105, 0.7851], ["O", 0.636, 0.341, 0.8421], ["O", 0.1452, 0.3177, 0.9577], ["O", 0.3617, 0.883, 0.7192]]}, "structure_after_r2scan": {"lattice_angstrom": [[9.567, 5.524, 0.0], [-9.567, 5.524, 0.0], [0.0, 0.0, 45.188]], "sites_fractional": [["Ga", 0.0039, 0.5028, 0.6187], ["Ga", 0.1649, 0.8348, 0.6238], ["Ga", 0.0019, 0.0028, 0.6219], ["Ga", 0.1683, 0.3334, 0.6187], ["Ga", 0.3339, 0.6723, 0.619], ["Ga", 0.3368, 0.1717, 0.621], ["Ga", 0.5017, 0.5007, 0.6202], ["Ga", 0.6689, 0.8366, 0.6218], ["Ga", 0.5047, 0.0044, 0.6215], ["Ga", 0.6743, 0.3443, 0.6219], ["Ga", 0.8377, 0.6734, 0.6228], ["Ga", 0.8352, 0.1709, 0.6196], ["N", 0.168, 0.6739, 0.6061], ["N", 0.3345, 0.0009, 0.6085], ["N", 0.1687, 0.1665, 0.6063], ["N", 0.3359, 0.5039, 0.6064], ["N", 0.5042, 0.8388, 0.6067], ["N", 0.5042, 0.3358, 0.6066], ["N", 0.6702, 0.6696, 0.6077], ["N", 0.8349, 0.002, 0.607], ["N", 0.6677, 0.1727, 0.6071], ["N", 0.8386, 0.5092, 0.6067], ["N", 0.0018, 0.8368, 0.6077], ["N", 0.0026, 0.3353, 0.6054], ["Ga", 0.1667, 0.6685, 0.5633], ["Ga", 0.333, 0.9994, 0.5645], ["Ga", 0.1667, 0.1659, 0.5634], ["Ga", 0.3339, 0.5006, 0.5632], ["Ga", 0.5012, 0.8346, 0.5636], ["Ga", 0.5008, 0.3333, 0.5636], ["Ga", 0.6678, 0.6673, 0.564], ["Ga", 0.8336, 0.9999, 0.5638], ["Ga", 0.6664, 0.1676, 0.5638], ["Ga", 0.8336, 0.5016, 0.5636], ["Ga", 0.0003, 0.8334, 0.5643], ["Ga", 0.0002, 0.3334, 0.5628], ["N", 0.0, 0.5, 0.5493], ["N", 0.1667, 0.8333, 0.5493], ["N", 0.0, 0.0, 0.5493], ["N", 0.1667, 0.3333, 0.5493], ["N", 0.3333, 0.6667, 0.5493], ["N", 0.3333, 0.1667, 0.5493], ["N", 0.5, 0.5, 0.5493], ["N", 0.6667, 0.8333, 0.5493], ["N", 0.5, 0.0, 0.5493], ["N", 0.6667, 0.3333, 0.5493], ["N", 0.8333, 0.6667, 0.5493], ["N", 0.8333, 0.1667, 0.5493], ["Ga", 0.0, 0.5, 0.506], ["Ga", 0.1667, 0.8333, 0.506], ["Ga", 0.0, 0.0, 0.506], ["Ga", 0.1667, 0.3333, 0.506], ["Ga", 0.3333, 0.6667, 0.506], ["Ga", 0.3333, 0.1667, 0.506], ["Ga", 0.5, 0.5, 0.506], ["Ga", 0.6667, 0.8333, 0.506], ["Ga", 0.5, 0.0, 0.506], ["Ga", 0.6667, 0.3333, 0.506], ["Ga", 0.8333, 0.6667, 0.506], ["Ga", 0.8333, 0.1667, 0.506], ["N", 0.1667, 0.6667, 0.4918], ["N", 0.3333, 1.0, 0.4918], ["N", 0.1667, 0.1667, 0.4918], ["N", 0.3333, 0.5, 0.4918], ["N", 0.5, 0.8333, 0.4918], ["N", 0.5, 0.3333, 0.4918], ["N", 0.6667, 0.6667, 0.4918], ["N", 0.8333, 1.0, 0.4918], ["N", 0.6667, 0.1667, 0.4918], ["N", 0.8333, 0.5, 0.4918], ["N", 0.0, 0.8333, 0.4918], ["N", 1.0, 0.3333, 0.4918], ["Ga", 0.1667, 0.6667, 0.4485], ["Ga", 0.3333, 1.0, 0.4485], ["Ga", 0.1667, 0.1667, 0.4485], ["Ga", 0.3333, 0.5, 0.4485], ["Ga", 0.5, 0.8333, 0.4485], ["Ga", 0.5, 0.3333, 0.4485], ["Ga", 0.6667, 0.6667, 0.4485], ["Ga", 0.8333, 1.0, 0.4485], ["Ga", 0.6667, 0.1667, 0.4485], ["Ga", 0.8333, 0.5, 0.4485], ["Ga", 0.0, 0.8333, 0.4485], ["Ga", 1.0, 0.3333, 0.4485], ["N", 0.0, 0.5, 0.4343], ["N", 0.1667, 0.8333, 0.4343], ["N", 0.0, 0.0, 0.4343], ["N", 0.1667, 0.3333, 0.4343], ["N", 0.3333, 0.6667, 0.4343], ["N", 0.3333, 0.1667, 0.4343], ["N", 0.5, 0.5, 0.4343], ["N", 0.6667, 0.8333, 0.4343], ["N", 0.5, 0.0, 0.4343], ["N", 0.6667, 0.3333, 0.4343], ["N", 0.8333, 0.6667, 0.4343], ["N", 0.8333, 0.1667, 0.4343], ["Ga", 0.0, 0.5, 0.391], ["Ga", 0.1667, 0.8333, 0.391], ["Ga", 0.0, 0.0, 0.391], ["Ga", 0.1667, 0.3333, 0.391], ["Ga", 0.3333, 0.6667, 0.391], ["Ga", 0.3333, 0.1667, 0.391], ["Ga", 0.5, 0.5, 0.391], ["Ga", 0.6667, 0.8333, 0.391], ["Ga", 0.5, 0.0, 0.391], ["Ga", 0.6667, 0.3333, 0.391], ["Ga", 0.8333, 0.6667, 0.391], ["Ga", 0.8333, 0.1667, 0.391], ["N", 0.1667, 0.6667, 0.3768], ["N", 0.3333, 1.0, 0.3768], ["N", 0.1667, 0.1667, 0.3768], ["N", 0.3333, 0.5, 0.3768], ["N", 0.5, 0.8333, 0.3768], ["N", 0.5, 0.3333, 0.3768], ["N", 0.6667, 0.6667, 0.3768], ["N", 0.8333, 1.0, 0.3768], ["N", 0.6667, 0.1667, 0.3768], ["N", 0.8333, 0.5, 0.3768], ["N", 0.0, 0.8333, 0.3768], ["N", 1.0, 0.3333, 0.3768], ["H", 0.3333, 1.0, 0.3543], ["H", 0.1667, 0.1667, 0.3543], ["H", 0.3333, 0.5, 0.3543], ["H", 0.5, 0.8333, 0.3543], ["H", 0.6667, 0.6667, 0.3543], ["H", 0.6667, 0.1667, 0.3543], ["H", 0.8333, 0.5, 0.3543], ["H", 0.0, 0.8333, 0.3543], ["H", 1.0, 0.3333, 0.3543], ["Ga", 0.9999, 0.4934, 0.9996], ["Ga", 0.1652, 0.8282, 0.9988], ["Ga", 0.9973, 0.9949, 0.9997], ["Ga", 0.1609, 0.3256, 0.9982], ["Ga", 0.3298, 0.6608, 0.9982], ["Ga", 0.3327, 0.1651, 0.0003], ["Ga", 0.4952, 0.5005, 0.0033], ["Ga", 0.6644, 0.8295, 0.9987], ["Ga", 0.4961, 0.9946, 0.9994], ["Ga", 0.6666, 0.3342, 0.0026], ["Ga", 0.8325, 0.6625, 0.0017], ["Ga", 0.8301, 0.1636, 0.9998], ["N", 0.166, 0.6635, 0.0134], ["N", 0.3308, 0.9964, 0.0136], ["N", 0.1641, 0.1623, 0.0136], ["N", 0.3236, 0.4946, 0.0144], ["N", 0.4969, 0.8278, 0.0131], ["N", 0.4975, 0.3323, 0.0151], ["N", 0.6666, 0.6659, 0.0149], ["N", 0.8308, 0.9964, 0.0134], ["N", 0.6627, 0.1625, 0.0141], ["N", 0.8361, 0.4976, 0.015], ["N", 0.0013, 0.8316, 0.0142], ["N", 0.9969, 0.3273, 0.0142], ["Ga", 0.1669, 0.6665, 0.0568], ["Ga", 0.3329, 0.9993, 0.057], ["Ga", 0.1662, 0.1666, 0.057], ["Ga", 0.3306, 0.4993, 0.0574], ["Ga", 0.4995, 0.8322, 0.0567], ["Ga", 0.4993, 0.3329, 0.058], ["Ga", 0.6672, 0.6674, 0.0578], ["Ga", 0.833, 0.9994, 0.0569], ["Ga", 0.6662, 0.1656, 0.0574], ["Ga", 0.8346, 0.5001, 0.0578], ["Ga", 0.001, 0.8338, 0.0573], ["Ga", 0.9999, 0.3327, 0.0571], ["N", 0.0, 0.5, 0.0716], ["N", 0.1667, 0.8333, 0.0716], ["N", 0.0, 0.0, 0.0716], ["N", 0.1667, 0.3333, 0.0716], ["N", 0.3333, 0.6667, 0.0716], ["N", 0.3333, 0.1667, 0.0716], ["N", 0.5, 0.5, 0.0716], ["N", 0.6667, 0.8333, 0.0716], ["N", 0.5, 0.0, 0.0716], ["N", 0.6667, 0.3333, 0.0716], ["N", 0.8333, 0.6667, 0.0716], ["N", 0.8333, 0.1667, 0.0716], ["Ga", 0.0, 0.5, 0.1149], ["Ga", 0.1667, 0.8333, 0.1149], ["Ga", 0.0, 0.0, 0.1149], ["Ga", 0.1667, 0.3333, 0.1149], ["Ga", 0.3333, 0.6667, 0.1149], ["Ga", 0.3333, 0.1667, 0.1149], ["Ga", 0.5, 0.5, 0.1149], ["Ga", 0.6667, 0.8333, 0.1149], ["Ga", 0.5, 0.0, 0.1149], ["Ga", 0.6667, 0.3333, 0.1149], ["Ga", 0.8333, 0.6667, 0.1149], ["Ga", 0.8333, 0.1667, 0.1149], ["N", 0.1667, 0.6667, 0.1291], ["N", 0.3333, 1.0, 0.1291], ["N", 0.1667, 0.1667, 0.1291], ["N", 0.3333, 0.5, 0.1291], ["N", 0.5, 0.8333, 0.1291], ["N", 0.5, 0.3333, 0.1291], ["N", 0.6667, 0.6667, 0.1291], ["N", 0.8333, 1.0, 0.1291], ["N", 0.6667, 0.1667, 0.1291], ["N", 0.8333, 0.5, 0.1291], ["N", 0.0, 0.8333, 0.1291], ["N", 1.0, 0.3333, 0.1291], ["Ga", 0.1667, 0.6667, 0.1724], ["Ga", 0.3333, 1.0, 0.1724], ["Ga", 0.1667, 0.1667, 0.1724], ["Ga", 0.3333, 0.5, 0.1724], ["Ga", 0.5, 0.8333, 0.1724], ["Ga", 0.5, 0.3333, 0.1724], ["Ga", 0.6667, 0.6667, 0.1724], ["Ga", 0.8333, 1.0, 0.1724], ["Ga", 0.6667, 0.1667, 0.1724], ["Ga", 0.8333, 0.5, 0.1724], ["Ga", 0.0, 0.8333, 0.1724], ["Ga", 1.0, 0.3333, 0.1724], ["N", 0.0, 0.5, 0.1866], ["N", 0.1667, 0.8333, 0.1866], ["N", 0.0, 0.0, 0.1866], ["N", 0.1667, 0.3333, 0.1866], ["N", 0.3333, 0.6667, 0.1866], ["N", 0.3333, 0.1667, 0.1866], ["N", 0.5, 0.5, 0.1866], ["N", 0.6667, 0.8333, 0.1866], ["N", 0.5, 0.0, 0.1866], ["N", 0.6667, 0.3333, 0.1866], ["N", 0.8333, 0.6667, 0.1866], ["N", 0.8333, 0.1667, 0.1866], ["Ga", 0.0, 0.5, 0.2299], ["Ga", 0.1667, 0.8333, 0.2299], ["Ga", 0.0, 0.0, 0.2299], ["Ga", 0.1667, 0.3333, 0.2299], ["Ga", 0.3333, 0.6667, 0.2299], ["Ga", 0.3333, 0.1667, 0.2299], ["Ga", 0.5, 0.5, 0.2299], ["Ga", 0.6667, 0.8333, 0.2299], ["Ga", 0.5, 0.0, 0.2299], ["Ga", 0.6667, 0.3333, 0.2299], ["Ga", 0.8333, 0.6667, 0.2299], ["Ga", 0.8333, 0.1667, 0.2299], ["N", 0.1667, 0.6667, 0.2441], ["N", 0.3333, 1.0, 0.2441], ["N", 0.1667, 0.1667, 0.2441], ["N", 0.3333, 0.5, 0.2441], ["N", 0.5, 0.8333, 0.2441], ["N", 0.5, 0.3333, 0.2441], ["N", 0.6667, 0.6667, 0.2441], ["N", 0.8333, 1.0, 0.2441], ["N", 0.6667, 0.1667, 0.2441], ["N", 0.8333, 0.5, 0.2441], ["N", 0.0, 0.8333, 0.2441], ["N", 1.0, 0.3333, 0.2441], ["H", 0.3333, 1.0, 0.2666], ["H", 0.1667, 0.1667, 0.2666], ["H", 0.3333, 0.5, 0.2666], ["H", 0.5, 0.8333, 0.2666], ["H", 0.6667, 0.6667, 0.2666], ["H", 0.6667, 0.1667, 0.2666], ["H", 0.8333, 0.5, 0.2666], ["H", 0.0, 0.8333, 0.2666], ["H", 1.0, 0.3333, 0.2666], ["O", 0.8462, 0.6639, 0.9615], ["Y", 0.482, 0.8096, 0.6893], ["O", 0.6633, 0.8148, 0.9577], ["O", 0.0649, 0.5098, 0.7179], ["O", 0.3441, 0.1821, 0.662], ["O", 0.291, 0.4253, 0.8311], ["O", 0.3302, 0.6544, 0.9559], ["Lu", 0.5769, 0.3386, 0.7445], ["Lu", 0.8634, 0.3105, 0.8709], ["O", 0.3339, 0.6348, 0.7743], ["Lu", 0.6936, 0.5008, 0.8765], ["Y", 0.1578, 0.4889, 0.8054], ["Lu", 0.4057, 0.0234, 0.755], ["O", 0.8207, 0.9426, 0.8939], ["O", 0.6557, 0.6049, 0.9125], ["O", 0.3491, 0.2225, 0.8549], ["O", 0.0246, 0.3084, 0.8967], ["O", 0.66, 0.5511, 0.7273], ["O", 0.505, 0.1652, 0.7169], ["O", 0.7141, 0.3765, 0.6618], ["O", 0.3767, 0.3432, 0.741], ["Lu", 0.7525, 0.9664, 0.7485], ["O", 0.5696, 0.5533, 0.848], ["Lu", 0.1525, 0.1742, 0.7459], ["O", 0.4759, 0.5043, 0.9634], ["O", 0.5785, 0.311, 0.9026], ["O", 0.887, 0.7261, 0.8448], ["Y", 0.9786, 0.6264, 0.9324], ["Lu", 0.0179, 0.8825, 0.6979], ["O", 0.7505, 0.3537, 0.7751], ["Lu", 0.9639, 0.1442, 0.6874], ["O", 0.2672, 0.8586, 0.7812], ["Y", 0.6875, 0.2042, 0.6881], ["O", 0.8158, 0.1594, 0.9587], ["O", 0.8086, 0.1502, 0.722], ["O", 0.9468, 0.0023, 0.7259], ["O", 0.0161, 0.4894, 0.9589], ["Lu", 0.653, 0.1714, 0.9385], ["Y", 0.9871, 0.9308, 0.8708], ["Lu", 0.6484, 0.9567, 0.8692], ["Lu", 0.6434, 0.1917, 0.8079], ["O", 0.5047, 0.4887, 0.6609], ["O", 0.6528, 0.8197, 0.6625], ["O", 0.0014, 0.8153, 0.908], ["O", 0.2113, 0.0352, 0.7223], ["O", 0.021, 0.5457, 0.7758], ["O", 0.991, 0.9839, 0.9579], ["Y", 0.8416, 0.5826, 0.7628], ["Y", 0.423, 0.8367, 0.8076], ["O", 0.9822, 0.7081, 0.727], ["O", 0.162, 0.648, 0.9035], ["Lu", 0.5043, 0.36, 0.9404], ["O", 0.6602, 0.3398, 0.9619], ["O", 0.322, 0.6822, 0.6592], ["O", 0.7836, 0.3937, 0.7207], ["Lu", 0.8193, 0.7989, 0.9333], ["Y", 0.9632, 0.138, 0.93], ["Lu", 0.9249, 0.1114, 0.8104], ["Lu", 0.5021, 0.6516, 0.9311], ["O", 0.0203, 0.5035, 0.6588], ["O", 0.6186, 0.7887, 0.7258], ["O", 0.3932, 0.5673, 0.7043], ["O", 0.1378, 0.2926, 0.7135], ["Y", 0.464, 0.3635, 0.8195], ["O", 0.8322, 0.1757, 0.6599], ["O", 0.5027, 0.0122, 0.8399], ["Lu", 0.1831, 0.4992, 0.6832], ["O", 0.1702, 0.8224, 0.957], ["O", 0.1233, 0.1114, 0.9022], ["O", 0.5791, 0.7958, 0.8342], ["O", 0.34, 0.1736, 0.9592], ["O", 0.6345, 0.5607, 0.7864], ["Lu", 0.1829, 0.0056, 0.9334], ["O", 0.8441, 0.6881, 0.6663], ["O", 0.9964, 0.0034, 0.6627], ["O", 0.8851, 0.5053, 0.8885], ["Lu", 0.337, 0.0139, 0.686], ["O", 0.2664, 0.6748, 0.8382], ["Lu", 0.4126, 0.6159, 0.8601], ["O", 0.5828, 0.0099, 0.775], ["Lu", 0.9215, 0.3488, 0.7474], ["O", 0.4949, 0.9922, 0.9583], ["O", 0.1698, 0.3246, 0.6596], ["O", 0.7904, 0.1491, 0.8353], ["Lu", 0.2034, 0.2795, 0.8707], ["O", 0.4877, 0.7881, 0.8957], ["Lu", 0.0712, 0.6431, 0.8611], ["Y", 0.1826, 0.6982, 0.7462], ["O", 0.0047, 0.4534, 0.8397], ["O", 0.3339, 0.4799, 0.8996], ["Lu", 0.6517, 0.6516, 0.6867], ["O", 0.5114, 0.0086, 0.6639], ["O", 0.3285, 0.9937, 0.903], ["O", 0.6816, 0.135, 0.8937], ["O", 0.1538, 0.8511, 0.6653], ["Lu", 0.7162, 0.7209, 0.8191], ["Lu", 0.165, 0.4723, 0.9295], ["Lu", 0.4709, 0.1417, 0.872], ["O", 0.0378, 0.2634, 0.7772], ["Lu", 0.9002, 0.544, 0.688], ["O", 0.0516, 0.1122, 0.8421], ["Lu", 0.3418, 0.3397, 0.6887], ["Y", 0.346, 0.8327, 0.9263], ["O", 0.8152, 0.9132, 0.7904], ["Y", 0.477, 0.5798, 0.7488], ["O", 0.467, 0.2065, 0.7846], ["O", 0.6348, 0.3267, 0.8418], ["O", 0.1334, 0.3034, 0.9575], ["O", 0.3565, 0.8667, 0.7191]]}, "definitions": "The barrier for holes is the channel's valence edge less the insulator's, and that for electrons is the insulator's conduction edge less the channel's. By our own rule, the glass's valence edge passes over one filled level for every 20 anions, which in oxides usually puts it 0.2 to 0.7 eV under the highest, and with nitrogen can put it further. Its conduction edge passes over up to as many empty levels that are spread over fewer than ten atoms.", "run_times": ["r²SCAN and HSE06 on the channel's crystal (4 atoms): 11 s on 16 vCPUs (Intel Xeon).", "melt, quench and vibrations of the glass with PET-MAD, 6 runs (100 atoms): 1,653 to 2,223 s each on 4 vCPUs (AMD EPYC).", "r²SCAN relaxation of the glass in the DFT code, 6 runs (100 atoms): 306 to 898 s each on 16 vCPUs (AMD EPYC, Intel Xeon).", "levels of the glass in the DFT code, once with HSE06 and twice with dielectric-dependent PBE0, 6 runs (100 atoms): 467 to 978 s each on 16 vCPUs (AMD EPYC, Intel Xeon).", "melt and quench of the insulator on the channel with PET-MAD, 10 runs (277 atoms): 701 to 1,663 s each on 16 vCPUs (AMD EPYC, Intel Xeon).", "r²SCAN relaxation of the stack in the DFT code, 10 runs (367 atoms): 334 to 920 s each on 16 vCPUs (AMD EPYC, Intel Xeon)."]}